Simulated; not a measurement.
{"formula": "Sn2WO5", "space_group": "P2_1/c", "property": "Seebeck coefficient against doping and temperature", "of": {"carriers": "electrons"}, "method": {"name": "Boltzmann equation at a constant relaxation time, on HSE06's bands without spin–orbit coupling, as our own script fitted them to its levels and r²SCAN's", "program": "The DFT code and BoltzTraP2 26.3.1", "known_error": "In our only tests with gaps over 1 eV in r²SCAN, on three oxides and TiCoSb, whose gaps reach 2.2 eV, it fell short of all 14 measured coefficients, typically by a third. Those tests were with spin–orbit coupling. Our checks add no k-points between the lines that a note describes, so a value can occasionally be off by several times what they show, above all where many bands cross near an edge, as in a supercell."}, "notes": ["Each mass is that of one parabolic band with as many electrons and the same conductivity or Seebeck coefficient.", "The values without an axis are for grains of all orientations side by side. In so low a symmetry the axes are the conductivity's principal ones, which are found anew at each doping and temperature.", "While one sign of carrier conducts, the coefficient depends on how the relaxation time changes with energy, and not on its length. The second set of values has scattering in proportion to the density of states, which in doped crystals missed measurements by more, nearly always falling short, and sometimes had the wrong sign.", "The highest power factor is sought among the dopings of 10¹⁷ to 10²¹ per cm³ that give the coefficient the carriers' own sign, and leave the Fermi level within 0.5 eV of the gap.", "Doping only moves the Fermi level in the static crystal's bands, which is crude at 10²¹ per cm³. Phonon drag and polarons are left out, and whether the crystal can be so doped or so heated isn't calculated.", "The remaining notes are on the crystal's structure and ground state.", "The gap in r²SCAN+rVV10 is typically 20 to 30% too narrow, by our tests."], "caution": "Some of these results are doubtful; see the notes after them.", "values": {"net_doping_per_cm3": [1e+18, 1e+19, 1e+20, 1e+21], "seebeck_coefficient_microvolt_per_K": {"300 K": [-593, -395, -201, -45], "600 K": [-666, -468, -271, -88], "900 K": [-711, -513, -316, -128]}, "seebeck_coefficient_with_scattering_by_density_of_states_microvolt_per_K": {"300 K": [-550, -353, -161, -14], "600 K": [-625, -426, -230, -45], "900 K": [-669, -471, -273, -82]}, "seebeck_coefficient_by_axis_microvolt_per_K": {"best conducting": {"300 K": [-591, -393, -202, -55], "600 K": [-671, -473, -277, -92], "900 K": [-714, -516, -319, -128]}, "second": {"300 K": [-592, -394, -199, null], "600 K": [null, null, null, null], "900 K": [null, null, null, -157]}, "third": {"300 K": [-598, -400, -204, -47], "600 K": [-673, -475, -279, -108], "900 K": [-730, -532, -336, null]}}, "conductivity_over_relaxation_time_1e18_per_ohm_m_s": {"300 K": [0.016, 0.16, 1.5, 9.3], "600 K": [0.011, 0.11, 1.1, 7.3], "900 K": [0.008, 0.079, 0.77, 5.9]}, "conductivity_over_relaxation_time_by_axis_1e18_per_ohm_m_s": {"best conducting": {"300 K": [0.024, 0.24, 2.2, 15], "600 K": [0.017, 0.17, 1.6, 12], "900 K": [0.012, 0.12, 1.2, 9.5]}, "second": {"300 K": [0.014, 0.14, 1.3, null], "600 K": [null, null, null, null], "900 K": [null, null, null, 4.3]}, "third": {"300 K": [0.0098, 0.097, 0.93, 5.8], "600 K": [0.007, 0.07, 0.68, 4.9], "900 K": [0.0054, 0.054, 0.52, null]}}, "fermi_level_above_the_conduction_band_bottom_eV": {"300 K": [-0.12, -0.06, 0.01, 0.13], "600 K": [-0.3, -0.18, -0.06, 0.1], "900 K": [-0.5, -0.32, -0.14, 0.07]}, "conductivity_mass_in_electron_masses": {"300 K": [1.8, 1.8, 1.9, 3.0], "600 K": [2.5, 2.6, 2.7, 3.8], "900 K": [3.5, 3.6, 3.7, 4.8]}, "seebeck_mass_in_electron_masses": {"300 K": [2.2, 2.2, 2.1, 1.5], "600 K": [1.9, 1.9, 1.9, 1.5], "900 K": [1.8, 1.8, 1.8, 1.6]}, "highest_power_factor_over_relaxation_time_1e10_W_per_m_K2_s": {"300 K": 6.2, "600 K": 9.4, "900 K": 11}, "doping_at_that_power_factor_per_cm3": {"300 K": 1e+20, "600 K": 3e+20, "900 K": 5e+20}, "seebeck_coefficient_at_that_power_factor_microvolt_per_K": {"300 K": -171, "600 K": -185, "900 K": -187}, "gap_of_these_bands_eV": 2.86}, "structure": {"cell": {"a": 7.943, "b": 13.651, "c": 10.61, "beta": 114.41}, "sites": [["Sn", "4e", 0.059, 0.1501, 0.1083], ["Sn", "4e", 0.1931, 0.0982, 0.7984], ["Sn", "4e", 0.2601, 0.6476, 0.041], ["Sn", "4e", 0.4036, 0.6019, 0.7297], ["W", "4e", 0.2243, 0.168, 0.4626], ["W", "4e", 0.4317, 0.6736, 0.3954], ["O", "4e", 0.0161, 0.2157, 0.4862], ["O", "4e", 0.1479, 0.0587, 0.3755], ["O", "4e", 0.1756, 0.2372, 0.2921], ["O", "4e", 0.2212, 0.7193, 0.4167], ["O", "4e", 0.3082, 0.1134, 0.6507], ["O", "4e", 0.3119, 0.1809, 0.0617], ["O", "4e", 0.3516, 0.5633, 0.3046], ["O", "4e", 0.3741, 0.7419, 0.2206], ["O", "4e", 0.4825, 0.119, 0.9201], ["O", "4e", 0.4856, 0.1773, 0.5161]], "relaxed_in": "r²SCAN+rVV10", "starting_structure": "a calculated one from the Materials Project"}, "ground_state": {"method": "r²SCAN+rVV10", "program": "dft", "energy_above_hull_meV_per_atom": 29, "magnetic_order": "none"}, "notes_on_the_results": {"notes": ["The bands are r²SCAN's, corrected by a fit to HSE06's own levels at 34 k-points. Near the edges the fit misses a point that is left out of it by about 3 meV, on average.", "The bands have a gap of 2.86 eV, against a gap of 2.23 eV in r²SCAN.", "These bands leave out spin–orbit coupling, which in so large a cell could need more than the 108 GiB of memory that we gave a run. It would change the coefficient wherever it splits or moves a band's edge. In the DFT code's r²SCAN, the bands have a gap of 2.20 eV with it, and a gap of 2.23 eV without.", "The sums count the calculated bands' states within 1.2 eV of the band edges, with BoltzTraP2's limit on the Fermi function's argument (fd._FD_XMAX) set to 60. For the second set, our script finds the mean squared velocity at each energy in bins of 0.005 meV, on up to eight randomly shifted k-meshes.", "BoltzTraP2 interpolated the bands from 711 k-points that symmetry leaves distinct, and misses further points near the edges by about 2 meV. The crystal's lattice planes lie up to 13.7 Å apart, so each k-point near a band edge was put on a line of 16 across the zone, at right angles to those planes. As a check, the sums were repeated with lines of half as many, and with a Fourier series that is smoother from one line to the next, each time with other random shifts. That changes the given tables of Seebeck coefficients and conductivities by 4% or less, with a coefficient's size taken as at least 86 μV/K and at most 500. Any that it changes by over 5%, or doesn't give, is null, as is an axis's coefficient wherever its conductivity is. So is any mass or power factor that rests on one, or itself changes by over 10%, or whose best doping isn't settled."]}, "run_times": {"this_property": ["r²SCAN single point, 2 runs (64 atoms): 35 s (12 k-points) and 3.0 min (40 k-points) on 4 vCPUs.", "r²SCAN single point with band energies, 13 runs (64 atoms, 12 k-points): from 20 s (bands at 11 k-points) to 2.9 min (bands at 52 k-points) on 16 vCPUs, summing to 19 min.", "r²SCAN single point with band energies (64 atoms, 12 k-points, bands at 20 k-points): 3 s on one H100 GPU.", "r²SCAN single point with band energies (64 atoms, 12 k-points, bands at 10 k-points): 58 s on 4 vCPUs (Intel Xeon 6975P-C).", "r²SCAN single point with band energies, 7 runs (64 atoms, 12 k-points): from 11 s (bands at 4 k-points) to 1.8 min (bands at 48 k-points) on 16 vCPUs, summing to 5.8 min.", "Gaussian-process model of a hybrid's correction to the bands, 3 runs: 2 s each on 4 vCPUs (AMD EPYC), summing to 6 s.", "HSE06 single point with band energies, 5 runs (64 atoms, 6 k-points, bands at 6 k-points, light settings): 64 s to 2.2 min each on 32 vCPUs (Intel Xeon), summing to 8.4 min.", "BoltzTraP2, band interpolation and Boltzmann transport, 3 runs (64 atoms, 32 bands): from 15 s (375 irreducible k-points) to 20 s (711 irreducible k-points) on 4 vCPUs (AMD EPYC), summing to 55 s.", "Together these used 11 vCPU-hours and 3 s of an H100."]}}